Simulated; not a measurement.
{"formula": "H", "space_group": "P6_3/mmc", "property": "orbital make-up of the electronic states", "method": {"name": "r²SCAN+rVV10, with Löwdin's projections of the states", "program": "our DFT code", "known_error": "In our tests on 61 crystals, our DFT code and VASP agreed within 0.05 eV on a centre and 1 point on a share nine times in ten, but another choice of orbitals often changes a share by 10 to 60% of itself, and typically moves a centre by 0.1 eV, or by 0.3 for an early metal's d and 0.7 for a metal's p."}, "notes": ["Our DFT code projects the states on free atoms' orbitals, made orthogonal by Löwdin's method, and our own script averages over energy, so counts and shares are approximate.", "A shell's centre is the mean energy of the middle 80% of its filled states, over all its element's atoms, and its marks are the means around their 10% and 90% points. Its count includes its share of the bonds, so a formally empty shell has one too.", "Energies are from the valence-band top, and states are counted down to −12 eV. A shell may have gaps between its marks, so its centre is a mean and needn't be a level. Weight in a distant band can pull a mark far out, and the centre too.", "The shares of the highest filled and the lowest empty state are means over any states that are degenerate with them. Those within 0.3 eV can differ, since a flatter band nearby can outweigh that state.", "The rest of the states lies in shells that aren't named, such as most elements' outer s, or in no orbital, as between the atoms.", "The remaining notes are on the crystal's structure and ground state.", "In a crystal of molecules, the gap in r²SCAN+rVV10 was typically 35 to 45% narrower than by G₀W₀ in our tests."], "structure": {"cell": {"a": 3.393, "c": 5.283}, "sites": [["H", "4f", "1/3", "2/3", 0.1797]], "relaxed_in": "r²SCAN+rVV10", "starting_structure": "a calculated one from the Materials Project"}, "values": {"filled_shells": {"H 1s": {"electrons_per_atom": 1.0, "centre_eV": -0.43, "lower_mark_eV": -1.1, "upper_mark_eV": -0.1}}, "shares_within_0.3_eV_of_the_valence_band_top_percent": {"H 1s": 98, "the rest": 2}, "shares_within_0.3_eV_of_the_conduction_band_bottom_percent": {"H 1s": 89, "the rest": 11}, "shares_of_the_highest_filled_state_percent": {"H 1s": 98, "the rest": 2}, "shares_of_the_lowest_empty_state_percent": {"H 1s": 90, "the rest": 10}}, "ground_state": {"method": "r²SCAN+rVV10", "program": "our DFT code", "energy_above_hull_meV_per_atom": 0, "magnetic_order": "none"}, "run_times": {"this_property": ["Our DFT code, r²SCAN+rVV10 single point with density of states (4 atoms, 405 k-points, 3,971-point k-mesh for the density of states): 4 s on 4 vCPUs (Intel Xeon)."]}}